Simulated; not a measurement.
{"formula": "YRh3Sn2", "space_group": "P6mm", "property": "Mössbauer parameters", "of": {"nucleus": "119Sn"}, "method": {"name": "r²SCAN", "program": "dft", "known_error": "In our tests its isomer shifts missed 27 measured ones by 0.12 mm/s on average, and its splittings were typically a quarter off, and too large for tin(II)."}, "notes": ["The parameters are for atoms at rest. Velocities are for the γ ray of 23.87 keV. The splitting has the sign of eQVzz, for the excited level's tabulated quadrupole moment Q of −132 mb (Stone, IAEA, INDC(NDS)-0833, 2021).", "The isomer shift is against CaSnO₃ or SnO₂, from the density at the nucleus by a straight line that is fitted to the measured shifts of 27 sites. How well it ranks similar crystals hasn't been tested.", "Spin–orbit coupling is left out, which can move the gradients at and beside Sn. In our tests it moved some heavy elements' by next to nothing, and Bi's in Bi₂Se₃ by over half."], "values": {"sites": {"Sn": {"isomer_shift_mm_per_s": 1.55, "quadrupole_splitting_mm_per_s": 1.61, "Vzz_1e21_V_per_m2": -19.4, "asymmetry": 0, "Vzz_axis": "along c"}}}, "structure": {"cell": {"a": 5.682, "c": 4.216}, "sites": [["Y", "1a", 0, 0, 0], ["Rh", "3c", 0.5, 0, 0.1962], ["Sn", "2b", "1/3", "2/3", 0.692]], "relaxed_in": "r²SCAN", "starting_structure": "a calculated one, made by putting other elements into a structure from the Materials Project or the Crystallography Open Database and relaxing it with the learned potential PET-OMat"}, "ground_state": {"method": "r²SCAN", "program": "dft", "energy_above_hull_meV_per_atom": 3, "magnetic_order": "none"}, "notes_on_the_results": {"notes": ["By Löwdin's projections, Sn's valence shell holds 1.31 s and 2.76 p electrons, of which the p orbital along the axis of Vzz holds 1.00 electrons, and the two across it 0.88 each on average. These counts move charge from anions to cations, so they compare only between sites with like neighbours, and to about 0.03 electron. In our tests an imbalance of under 0.2 electron followed the gradient poorly. In a few test crystals an s electron was worth about +3.6 mm/s of shift, and a p electron −0.4."]}, "run_times": {"this_property": ["r²SCAN single point with electric field gradients (6 atoms, 4,275 k-points): 12 s on 16 vCPUs (AMD EPYC).", "r²SCAN single point with electric field gradients (6 atoms, 1,815 k-points): 25 s on 4 vCPUs (AMD EPYC).", "r²SCAN single point (6 atoms, 972 k-points): 20 s on 4 vCPUs (AMD EPYC).", "Together these used 6.2 vCPU-minutes."]}}